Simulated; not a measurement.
{"property": "adsorption energy", "adsorbate": "Mo(NMe2)4", "adsorbate_name": "tetrakis(dimethylamido)molybdenum", "adsorbate_formula": "C8H24MoN4", "surface": "bare TiN(100)", "series": ["Adsorption of compounds of Mo on bare TiN(100), changing the ligands", "Adsorption of the compounds M(NMe2)4 on bare TiN(100), changing the central atom M", "Adsorption of Mo(NMe2)4 on the metals, nitrides and oxides that meet in selective deposition, changing the surface"], "definition": "The energy of the slab with one adsorbate, less those of the relaxed clean slab and the free adsorbate, so that a negative one means binding. It has no zero-point, thermal or spin–orbit term.", "method": "Plane-wave PAW DFT, with a dipole correction and Gaussian smearing of 0.2 eV, extrapolated to none. r²SCAN+rVV10 relaxed the slabs at a cutoff of 570 eV with a shifted 2×2 mesh, and their energies are single points with a Γ-centred 3×3 mesh. rev-vdW-DF2 and vdW-DF2 each relaxed the lowest structure and its references again, with no search of its own (so a looser form may be lower in it) and with the slab scaled to its own lattice, at 510 eV (570 for vdW-DF2). The free adsorbate is in a box, at Γ with 0.01 eV of smearing, relaxed from a conformer that the learned potential OrbMol chose. The DFT code's cutoffs are the middle of a smooth edge, and its single points have its search for lower electronic states. Its runs with the adsorbate are spin-polarised, with a free moment.", "slab": "The slab was cut from the bulk crystal, with 4 atomic layers. The lowest 2 are held at the bulk's places. Its cell has 52 Ti and 52 N, and one adsorbate on one side, which is 0.86 per nm².", "search": "The learned potential PET-MAD with D3 and another learned potential proposed poses from 240 starts and 48 further moves. DFT took a few steps in 9 trials, and went on to relax 3. The search was for the whole molecule, and didn't look for its reactions, whose products may lie much lower. Starts were put in contact, so a barrier may lie between the gas and a structure here.", "known_errors": "Against 5 measured energies of small molecules on RuO₂, IrO₂ and TiN, r²SCAN+rVV10 failed our check. It missed them by 0.47 eV on average (41% of their mean), mostly binding too strongly. The other methods' errors in the energies were 31% in rev-vdW-DF2, 17% in vdW-DF2 and 36% in RPBE. None of those adsorbates had Mo. Against the RPA on its own structures, on Cu, Ru, Mo and TiN, r²SCAN+rVV10 bound molecules more strongly by 0.42 eV on average (44%, in 38 cases), and atoms and radicals by 0.45 eV (12%, in 17). rev-vdW-DF2 did so by 21% and 13%. In 70 random cases, two searches that were at least as thorough as this one differed by over 0.05 eV in five (by up to 1.2 eV, or about 50%), and in a sixth only one of them found a minimum with the molecule whole. So a lower structure is missed in a few per cent or more. In 25 cases, 1.3 to 2 times the area moved the energy by 0.02 eV on average (1%), and 0.19 at most. On ten metallic faces two more held layers moved CO's and O's energies by 0.06 eV on average (2%), and by 0.13 at most. ", "adsorption_energy_eV": {"r²SCAN+rVV10": -3.27, "rev-vdW-DF2": -2.58, "vdW-DF2": -1.98}, "agreement": "The 3 functionals agree on the sign. They span 1.29 eV, or 39% of r²SCAN+rVV10's value.", "log10_of_the_desorption_rate_per_s": {"about": "Only an estimate, which takes the binding energy for the barrier. Its prefactor of 1e16 per second is assumed, and could be off by two or three powers of ten. Each 0.1 eV of error in the energy is about another, and r²SCAN+rVV10 mostly binds too strongly, so the true rate is probably higher, and may lie outside the range. A reaction may come first.", "150 °C": {"r²SCAN+rVV10": -23, "range_over_the_functionals": [-23, -8]}, "300 °C": {"r²SCAN+rVV10": -13, "range_over_the_functionals": [-13, -1]}}, "in_r²SCAN+rVV10": {"geometry": {"about": "A bond here is a distance within 0.4 Å of the sum of two covalent radii, or 0.3 Å with H.", "binding": "3 of its N are each bonded to 1 Ti of the surface; its Mo is bonded to 1 N of the surface.", "bonds_to_the_surface": {"adsorbate N (which had bonds to 2 C and 1 Mo) to surface Ti (which had 5 N among its neighbours)": {"ang": [2.14, 2.14, 2.18], "bond_index_ICOBI": [0.49, 0.49, 0.47]}, "adsorbate Mo (which had bonds to 4 N) to surface N (which had bonds to 5 Ti)": {"ang": [2.14], "bond_index_ICOBI": [0.48]}}, "height_of_its_lowest_Mo_over_the_outermost_N_and_Ti_ang": 2.23, "its_most_changed_bonds_free_and_adsorbed_ang": {"Mo–N": [[1.94, 2.263], [1.94, 2.252], [1.94, 2.25], [1.94, 2.049]], "C–N": [[1.453, 1.442], [1.453, 1.463], [1.453, 1.463], [1.453, 1.462]], "C–H": [[1.091, 1.081], [1.091, 1.081], [1.099, 1.108], [1.1, 1.109]]}, "largest_move_in_the_slab_but_for_H_ang": {"Ti": 0.22}, "shortest_distance_to_its_periodic_images_ang": 2.95}, "parts_of_the_energy_eV": {"straining_the_slab": 1.06, "straining_the_adsorbate": 5.04, "between_its_periodic_images_without_the_slab": -0.04, "joining_the_two_in_those_shapes": -9.33}, "rVV10's_term_within_the_whole_eV": -1.3, "bader_charges_e": {"net_on_the_adsorbate's_atoms": -0.8, "at_its_closest_bonds_before_and_after": {"adsorbate N (which had bonds to 2 C and 1 Mo)": [-1.13, -1.2], "surface Ti (which had 5 N among its neighbours)": [1.84, 1.92], "adsorbate Mo (which had bonds to 4 N)": [1.87, 1.51], "surface N (which had bonds to 5 Ti)": [-1.78, -1.86]}}, "dipole_of_the_free_adsorbate_debye": 0.0, "work_function_clean_and_covered_eV": [2.78, 2.92], "d_band_centre_of_the_clean_site_from_the_fermi_level_eV": {"Ti": 0.83}, "moments_muB": {"free_adsorbate": 0.0, "clean_slab": 0.0, "slab_with_the_adsorbate": 2.1, "of_which_on_the_adsorbate_by_hirshfeld": 2.07, "largest_on_an_atom_of_the_slab": {"Ti": 0.25}}, "other_relaxed_structures": [{"binding": "Its Mo is bonded to 1 N of the surface; 2 of its N are each bonded to 1 Ti of the surface.", "closest_bonds": ["adsorbate Mo (which had bonds to 4 N) to surface N (which had bonds to 5 Ti), 2.02 Å", "adsorbate N (which had bonds to 2 C and 1 Mo) to surface Ti (which had 5 N among its neighbours), 2.13 Å"], "spin": "Unlike the main structure, this one was calculated without spin, and wasn't tested for a magnetic state.", "energy_from_the_same_zero_eV": -3.03}], "structure": {"about": "In Å, from the slab's nearest atom, with z along the outward normal.", "cell_ang": [[10.77, 0.0, 0.0], [0.0, 10.77, 0.0], [0.0, 0.0, 30.0]], "adsorbate": ["Mo 0.05 -0.23 2.12", "C -0.49 -3.41 2.66", "N 0.50 -2.45 2.18", "C 1.78 -2.97 2.65", "H -0.57 -3.43 3.76", "H -0.20 -4.44 2.36", "H -1.47 -3.21 2.26", "H 2.60 -2.40 2.25", "H 1.89 -4.02 2.34", "H 1.86 -2.96 3.75", "C -2.99 -1.36 2.77", "N -2.20 -0.30 2.13", "C -2.70 0.93 2.73", "H -2.94 -2.30 2.23", "H -4.05 -1.07 2.80", "H -2.66 -1.54 3.81", "H -2.69 0.87 3.83", "H -2.11 1.79 2.43", "H -3.75 1.12 2.43", "C 3.28 -0.10 2.78", "N 2.15 0.57 2.14", "C 2.12 1.90 2.74", "H 3.04 -0.40 3.81", "H 3.60 -0.99 2.23", "H 4.15 0.58 2.81", "H 2.13 1.83 3.83", "H 1.24 2.46 2.43", "H 3.02 2.48 2.45", "C -0.27 1.27 4.81", "N 0.00 0.00 4.16", "C 0.22 -1.00 5.17", "H -0.44 2.06 4.08", "H 0.57 1.58 5.46", "H -1.15 1.21 5.46", "H 0.43 -1.97 4.74", "H -0.65 -1.11 5.84", "H 1.07 -0.73 5.83"], "nearest_atoms_of_the_slab": ["N 0.00 0.00 0.00", "Ti -2.11 -0.40 0.00", "Ti 2.10 0.44 0.00", "Ti 0.42 -2.10 0.03", "N 2.51 -1.66 -0.09", "N -1.67 -2.50 -0.08", "N -2.50 1.68 -0.10", "N 1.66 2.51 -0.10", "Ti -3.74 -2.90 -0.20", "Ti 4.56 -1.24 -0.21", "N 0.84 -4.17 -0.11", "Ti 2.91 -3.74 -0.20", "Ti -4.56 1.26 -0.21", "Ti -1.25 -4.57 -0.20", "Ti 3.73 2.92 -0.20", "N -4.17 -0.82 -0.08", "N 4.16 0.85 -0.08", "Ti -0.42 2.13 -0.13", "N 3.31 -5.80 -0.04", "N -0.83 -6.62 -0.02", "Ti -2.91 3.74 -0.20", "Ti 1.25 4.56 -0.21", "N 4.97 -3.31 -0.04", "N -3.32 -4.96 -0.04", "N -4.97 3.33 -0.04"]}}, "as_the_other_functionals_relaxed_it": {"rev-vdW-DF2": {"lattice_longer_by_percent": 0.1, "binding": "Its Mo is bonded to 1 N and 1 Ti of the surface; 3 of its N are each bonded to 1 Ti of the surface.", "bond_from_its_Mo_to_Ti_ang": 2.67}, "vdW-DF2": {"lattice_longer_by_percent": 2.5, "binding": "Its Mo is bonded to 1 N and 1 Ti of the surface; 3 of its N are each bonded to 1 Ti of the surface.", "bond_from_its_Mo_to_Ti_ang": 2.73}}, "orbital_levels_from_the_vacuum_eV": {"about": "An empty level within 1.2 eV of the vacuum is left out.", "r²SCAN+rVV10": {"free_adsorbate": {"highest_filled": -2.67}}}, "runs_below": "They are those on the slab with its adsorbate, and any that ran out of memory. The references' had like inputs, and are left out with their warnings. The first steps were stopped after six on purpose, which the DFT code can call a failure.", "run_times": ["run in the DFT code that needed more memory: 71 s on 8 vCPUs (AMD EPYC).", "relaxations with a learned potential, and not DFT (141 atoms): 54 s on one shared H100.", "search for poses with the learned potential PET-MAD-S 1.6.0 and D3 (141 atoms): 1,901 s on 16 vCPUs (AMD EPYC).", "r²SCAN+rVV10 first steps from several poses in the DFT code, 3 runs (141 atoms): 334 to 1,611 s each on 8 vCPUs (AMD EPYC).", "r²SCAN+rVV10 relaxation, 3 runs (141 atoms): 138 to 701 s each on 8 vCPUs (AMD EPYC).", "r²SCAN+rVV10 single point, 2 runs (141 atoms): 836 to 944 s each on 32 vCPUs (AMD EPYC).", "r²SCAN+rVV10 relaxation (141 atoms): 1,719 s on 16 vCPUs (AMD EPYC).", "r²SCAN+rVV10 single point (141 atoms): 506 s on 16 vCPUs (AMD EPYC).", "rev-vdW-DF2 relaxation (141 atoms): 540 s on 16 vCPUs (AMD EPYC).", "rev-vdW-DF2 single point (141 atoms): 308 s on 32 vCPUs (AMD EPYC).", "vdW-DF2 relaxation (141 atoms): 857 s on 16 vCPUs (AMD EPYC).", "vdW-DF2 single point (141 atoms): 427 s on 32 vCPUs (AMD EPYC)."]}